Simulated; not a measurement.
{"formula": "AgInGa11", "space_group": "C2/m", "property": "plasma frequency and Fermi velocity", "method": {"name": "r²SCAN", "program": "The DFT code and BoltzTraP2 26.3.1", "known_error": "In our tests on 28 metals, its plasma frequencies missed the measured ones by 13% in the median and were mostly too high, most of all in the magnets Fe and FeSn, at 1.7 and 2.6 times the measured."}, "notes": ["BoltzTraP2 interpolated the bands from 14756 irreducible k-points. The sums over the Fermi surface are at 300 K, without spin–orbit coupling. The plasma frequency is Drude's, unscreened. All electrons are taken to have one mean free path λ, which isn't calculated. Correlations that make electrons heavier are left out."], "caution": "The crystal's structure or ground state is in some doubt; see the notes after the results.", "values": {"plasma_frequency_eV": 6.61, "rms_fermi_velocity_1e5_m_per_s": 9.21, "resistivity_times_mean_free_path_1e-16_ohm_m2": 11.1, "lowest_plasma_frequency_eV": 6.09, "highest_plasma_frequency_eV": 7.2, "resistivity_times_mean_free_path_along_best_axis_1e-16_ohm_m2": 9.58, "resistivity_times_mean_free_path_along_worst_axis_1e-16_ohm_m2": 12.7}, "structure": {"cell": {"a": 5.224, "b": 12.261, "c": 8.032, "beta": 100.15}, "sites": [["Ag", "2a", 0, 0, 0], ["In", "2d", 0, 0.5, 0.5], ["Ga", "2b", 0, 0.5, 0], ["Ga", "4f", 0.25, 0.25, 0.5], ["Ga", "8j", 0.1538, 0.1111, 0.7339], ["Ga", "8j", 0.2053, 0.321, 0.8584]], "relaxed_in": "r²SCAN", "starting_structure": "a calculated one from the Alexandria database"}, "ground_state": {"method": "r²SCAN", "program": "dft", "energy_above_hull_meV_per_atom": 162, "magnetic_order": "none"}, "notes_on_the_results": {"notes": ["The plasma frequency is 7.20 eV at 21° from [10−1], 6.49 at 3° from [101] and 6.09 along b, with a root mean square of 6.61. On their own k-mesh, these sums have 0.38 states per eV and atom at the Fermi level.", "The resistivity times λ is 9.58 × 10⁻¹⁶ Ω m² at 25° from [10−1], 11.5 along [101] and 12.7 along b, with a harmonic mean of 11.1.", "The remaining notes are on the crystal's structure and ground state.", "The crystal's relaxation moved far from the starting structure."]}, "run_times": {"this_property": ["r²SCAN single point with band energies, 21 runs (13 atoms, 192 k-points): from 15 s (bands at 320 k-points) to 2.1 min (bands at 1,640 k-points) on 16 vCPUs, summing to 19 min.", "BoltzTraP2, band interpolation and Boltzmann transport, 4 runs (13 atoms): from 11 s (6 bands, 98 irreducible k-points) to 38 s (8 bands, 1,778 irreducible k-points) on 4 vCPUs (AMD EPYC), summing to 91 s.", "BoltzTraP2, band interpolation and Boltzmann transport, 2 runs (13 atoms, 8 bands): 1.9 min (5,140 irreducible k-points) and 12 min (14,756 irreducible k-points) on 32 vCPUs.", "Together these used 13 vCPU-hours."]}}